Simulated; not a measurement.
{"formula": "BaSrSn", "space_group": "Pnma", "property": "infrared spectrum", "method": {"name": "r²SCAN, from the harmonic vibrations at Γ and the Born charges", "program": "dft", "known_error": "In our tests of r²SCAN on 200 measured infrared and Raman lines of 41 crystals, half of the frequencies were within 1.6% and nine in ten within 7%, soft ones worst, but no intensity was compared with a measurement."}, "notes": ["By symmetry, the optical modes are 6Ag + 3B1g + 6B2g + 3B3g, seen in Raman spectra alone; 5B1u + 2B2u + 5B3u, seen in infrared spectra alone; and 3Au, seen in neither.", "The lines are at their harmonic, transverse frequencies. Stability away from Γ wasn't calculated. Intensities are areas, averaged over directions and for a mole of the formula as it's written. A relative one has the largest as 100, and is null where symmetry forbids the line. Brackets give the direction of the field that is absorbed. Only the main shares of the kinetic energy are given.", "The values leave out spin–orbit coupling."], "caution": "Some of these results are doubtful; see the notes after them.", "structure": {"cell": {"a": 8.239, "b": 5.645, "c": 10.618}, "sites": [["Ba", "4c", 0.1676, 0.25, 0.0782], ["Sr", "4c", 0.0168, 0.25, 0.6801], ["Sn", "4c", 0.2336, 0.25, 0.3985]], "relaxed_in": "r²SCAN", "starting_structure": "a calculated one from the Open Quantum Materials Database"}, "values": {"infrared_active_lines": 12, "strongest_line_cm-1": 87, "its_intensity_km_per_mol": 147, "total_intensity_km_per_mol": 611, "highest_polar_longitudinal_frequency_cm-1": 130, "lines": [{"frequency_cm-1": 34, "symmetry": "Au", "relative_intensity": null, "raman_active": false, "kinetic_energy": "Sn 47%, Sr 28%, Ba 25%"}, {"frequency_cm-1": 43, "symmetry": "B1u (∥ c)", "relative_intensity": 6, "raman_active": false, "kinetic_energy": "Ba 57%, Sn 29%"}, {"frequency_cm-1": 46, "symmetry": "Ag", "relative_intensity": null, "raman_active": true, "kinetic_energy": "Ba 39%, Sr 32%, Sn 29%"}, {"frequency_cm-1": 47, "symmetry": "Ag", "relative_intensity": null, "raman_active": true, "kinetic_energy": "Ba 60%, Sr 30%"}, {"frequency_cm-1": 54, "symmetry": "B3u (∥ a)", "relative_intensity": 16, "raman_active": false, "kinetic_energy": "Sr 61%, Sn 27%"}, {"frequency_cm-1": 55, "symmetry": "B1g", "relative_intensity": null, "raman_active": true, "kinetic_energy": "Ba 44%, Sr 37%, Sn 19%"}, {"frequency_cm-1": 57, "symmetry": "B3g", "relative_intensity": null, "raman_active": true, "kinetic_energy": "Sn 48%, Ba 32%, Sr 19%"}, {"frequency_cm-1": 60, "symmetry": "B2g", "relative_intensity": null, "raman_active": true, "kinetic_energy": "Ba 41%, Sr 34%, Sn 25%"}, {"frequency_cm-1": 67, "symmetry": "B2g", "relative_intensity": null, "raman_active": true, "kinetic_energy": "Ba 90%"}, {"frequency_cm-1": 73, "symmetry": "Ag", "relative_intensity": null, "raman_active": true, "kinetic_energy": "Sn 76%, Sr 21%"}, {"frequency_cm-1": 77, "symmetry": "B1g", "relative_intensity": null, "raman_active": true, "kinetic_energy": "Sn 51%, Sr 47%"}, {"frequency_cm-1": 78, "symmetry": "Au", "relative_intensity": null, "raman_active": false, "kinetic_energy": "Sr 63%, Ba 34%"}, {"frequency_cm-1": 78, "symmetry": "B1u (∥ c)", "relative_intensity": 2, "raman_active": false, "kinetic_energy": "Sn 63%, Ba 28%"}, {"frequency_cm-1": 78, "symmetry": "B3u (∥ a)", "relative_intensity": 3, "raman_active": false, "kinetic_energy": "Ba 49%, Sr 49%"}, {"frequency_cm-1": 79, "symmetry": "B3g", "relative_intensity": null, "raman_active": true, "kinetic_energy": "Sr 76%, Ba 20%"}, {"frequency_cm-1": 81, "symmetry": "B2g", "relative_intensity": null, "raman_active": true, "kinetic_energy": "Sn 46%, Sr 29%, Ba 25%"}, {"frequency_cm-1": 81, "symmetry": "Ag", "relative_intensity": null, "raman_active": true, "kinetic_energy": "Sr 57%, Ba 23%, Sn 21%"}, {"frequency_cm-1": 82, "symmetry": "B3u (∥ a)", "relative_intensity": 94, "raman_active": false, "kinetic_energy": "Sn 49%, Ba 38%"}, {"frequency_cm-1": 87, "symmetry": "B2u (∥ b)", "relative_intensity": 100, "raman_active": false, "kinetic_energy": "Sr 71%, Sn 24%"}, {"frequency_cm-1": 91, "symmetry": "B1u (∥ c)", "relative_intensity": 61, "raman_active": false, "kinetic_energy": "Sr 59%, Ba 21%, Sn 20%"}, {"frequency_cm-1": 97, "symmetry": "B2g", "relative_intensity": null, "raman_active": true, "kinetic_energy": "Sn 62%, Sr 31%"}, {"frequency_cm-1": 98, "symmetry": "B3u (∥ a)", "relative_intensity": 12, "raman_active": false, "kinetic_energy": "Ba 56%, Sr 29%, Sn 15%"}, {"frequency_cm-1": 99, "symmetry": "Ag", "relative_intensity": null, "raman_active": true, "kinetic_energy": "Sr 54%, Ba 38%"}, {"frequency_cm-1": 103, "symmetry": "B2g", "relative_intensity": null, "raman_active": true, "kinetic_energy": "Sr 63%, Sn 34%"}, {"frequency_cm-1": 107, "symmetry": "B2u (∥ b)", "relative_intensity": 50, "raman_active": false, "kinetic_energy": "Ba 55%, Sn 41%"}, {"frequency_cm-1": 109, "symmetry": "Au", "relative_intensity": null, "raman_active": false, "kinetic_energy": "Sn 50%, Ba 41%"}, {"frequency_cm-1": 112, "symmetry": "B3g", "relative_intensity": null, "raman_active": true, "kinetic_energy": "Sn 48%, Ba 48%"}, {"frequency_cm-1": 114, "symmetry": "B3u (∥ a)", "relative_intensity": 0, "raman_active": false, "kinetic_energy": "Sn 73%, Sr 22%"}, {"frequency_cm-1": 114, "symmetry": "B1u (∥ c)", "relative_intensity": 53, "raman_active": false, "kinetic_energy": "Ba 47%, Sn 42%"}, {"frequency_cm-1": 117, "symmetry": "Ag", "relative_intensity": null, "raman_active": true, "kinetic_energy": "Sn 57%, Ba 37%"}, {"frequency_cm-1": 118, "symmetry": "B1u (∥ c)", "relative_intensity": 20, "raman_active": false, "kinetic_energy": "Sr 81%"}, {"frequency_cm-1": 118, "symmetry": "B1g", "relative_intensity": null, "raman_active": true, "kinetic_energy": "Ba 53%, Sn 30%, Sr 16%"}, {"frequency_cm-1": 122, "symmetry": "B2g", "relative_intensity": null, "raman_active": true, "kinetic_energy": "Sr 36%, Ba 34%, Sn 30%"}]}, "ground_state": {"method": "r²SCAN", "program": "dft", "energy_above_hull_meV_per_atom": 73, "magnetic_order": "none"}, "notes_on_the_results": {"notes": ["The second strongest line, at 82 cm⁻¹, is 94% as strong as the strongest, so a small error could make them change places.", "The Born charges, as means over directions and each element's atoms, are 1.68 for Ba, 2.24 for Sr and −3.92 for Sn. A line's dipole needn't follow from the mean Born charges, since their principal values run from 1.42 to 2.12 for Ba.", "The remaining notes are on the crystal's structure and ground state.", "The crystal lies 73 meV per atom above another structure of this formula, one built by analogy with a form of BaCaSn, in space group Pnma too but with its atoms arranged differently.", "In r²SCAN, a gap as narrow as this crystal's is often half the real one, or less."]}, "run_times": {"this_property": ["r²SCAN DFPT Γ-point phonons, permittivity and Born charges with their ground state (12 atoms, 90 k-points, further k-points of its own for the field's response): 82 s on 16 vCPUs (AMD EPYC)."]}}